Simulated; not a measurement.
{"formula": "CuTaVS4", "space_group": "Imma", "property": "altermagnetism and spin splitting", "method": {"name": "r²SCAN", "program": "dft", "known_error": "Its classing of a given order agreed with a second analysis for all 137 antiferromagnets in our tests, so it is as sure as the calculated order and structure."}, "notes": ["The values leave out spin–orbit coupling.", "The remaining notes are on the crystal's structure and ground state.", "Without a U, r²SCAN can turn an insulating sulfide or selenide with moments into a metal, as r²SCAN did GaV₄S₈ in our tests, though most such metals had no gap in HSE06 either.", "r²SCAN can give a metal moments that are too large, or that the real one lacks, and can choose the wrong order."], "values": {"is_altermagnet": false, "largest_spin_moment_within_a_sphere_μB": 1.92, "best_other_order_less_best_altermagnet_meV_per_magnetic_atom": -44}, "structure": {"cell": {"a": 7.016, "b": 7.148, "c": 9.987}, "sites": [["Cu", "4e", 0, 0.25, 0.622], ["Ta", "4c", 0.25, 0.25, 0.25], ["V", "4a", 0, 0, 0], ["S", "8h", 0, 0.0057, 0.2469], ["S", "8i", 0.2396, 0.25, 0.0056]], "relaxed_in": "r²SCAN", "starting_structure": "a calculated one from the Alexandria database"}, "ground_state": {"method": "r²SCAN", "program": "dft", "energy_above_hull_meV_per_atom": 24, "magnetic_order": "antiferromagnetic"}, "notes_on_the_results": {"notes": ["In the calculated order, spins are opposed in all of the V–V pairs at 3.57 Å. The real crystal's pattern can be another.", "It isn't an altermagnet, since a translation takes one spin's atoms to the other's, which makes the two spins' bands the same at every k-point. Of the orders that were searched, the best altermagnet lies 44 meV per V higher. That compares the best order of each sort on the structure and k-points of the search's rougher runs, and so leaves out what each gains by relaxing."]}}